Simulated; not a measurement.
{"formula": "TiV2O6", "space_group": "C2/m", "property": "magnetic ground state among collinear orders", "method": {"name": "r²SCAN+U (U = 1.4 eV on Ti and 1 eV on V)", "program": "dft", "known_error": "On oxides and halides with a U in our tests, it told rightly whether a magnet has a net moment or is an antiferromagnet in 158 of 184, missed measured ordered moments by 0.3 μB on average, and gave an order to 10 of 11 that really have none. Its competing phases and elements may have used one too. Put on one zero, their energies agreed within 0.13 meV per atom in nine of ten, but about one magnetic run in fifty ended in another state."}, "notes": ["The moments are spins alone, and a site's is that within a sphere whose radius is about 0.4 of its atom's shortest bond.", "A label such as O1 counts that element's sites, in the structure's order.", "A U can give moments to a compound with one d electron that really has none, as it does the metal SrVO₃, and VO₂, whose ions really pair."], "caution": "Some of these results are doubtful; see the notes after them.", "values": {"magnetic_order": "antiferromagnetic", "kind_of_order_is_decided_in_this_method": false, "net_moment_μB_per_formula_unit": 0.0, "site_moments_μB": {"V": [0.72, -0.72], "O1": [0.06, -0.06]}, "list_of_orders": [{"order": "the ground state's order (spins opposed in none of the V–V pairs at 3.02 Å, all at 4.79 Å and none at 5.29 Å)", "energy_meV_per_magnetic_atom": -0.7}, {"order": "spins opposed in none of the V–V pairs at 3.02 Å, none at 4.79 Å and all at 5.29 Å", "energy_meV_per_magnetic_atom": -0.1}, {"order": "parallel spins", "energy_meV_per_magnetic_atom": 0}, {"order": "spins opposed in none of the V–V pairs at 3.02 Å, all at 4.79 Å and all at 5.29 Å", "energy_meV_per_magnetic_atom": 0.9}, {"order": "spins opposed in all of the V–V pairs at 3.02 Å, all at 4.79 Å and none at 5.29 Å", "energy_meV_per_magnetic_atom": 12.5}]}, "structure": {"cell": {"a": 10.1, "b": 3.178, "c": 7.053, "beta": 93.46}, "sites": [["Ti", "2a", 0, 0, 0], ["V", "4i", 0.2683, 0, 0.682], ["O", "4i", 0.1384, 0, 0.819], ["O", "4i", 0.1728, 0, 0.4217], ["O", "4i", 0.4142, 0, 0.8699]], "relaxed_in": "r²SCAN+U (U = 1.4 eV on Ti and 1 eV on V)", "starting_structure": "a calculated one from the Alexandria database"}, "ground_state": {"method": "r²SCAN+U", "program": "dft", "energy_above_hull_meV_per_atom": 91}, "notes_on_the_results": {"notes": ["By their coarse meshes of k-points, the list's energies can be several meV off.", "The magnetic order is undecided, since the lowest states are too close to rank with confidence. One of them has a net moment of 2.0 μB per formula unit, and the values are for another. Spins are parallel out to 3.18 Å, and opposed in all of the V–V pairs at 4.79 Å and in none at 5.29 Å. The spins form (001) layers 2.6 to 4.5 Å apart, two up and two down.", "This is the lowest state found from 14 collinear starts. The list's distances and energies, per V, are from rougher runs with fewer k-points, on the structure relaxed from parallel spins. With the full k-points, and relaxed only where that promised a gain, this state lies 0.7 meV per V below parallel spins. Relaxing this order promised next to no gain, so its structure is the one to which the parallel start relaxed. The gap depends on the order: in r²SCAN+U and on the same k-points, another state, with a net moment of 2.0 μB per formula unit, has a gap that is 0.22 eV narrower. The list leaves out further states, from +1.9 up.", "The electrons with a U may settle in several states, and this is the lowest that a search found in this cell."]}}